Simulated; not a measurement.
{"conductor": "TaAs (TaAs type)", "space_group": "I4_1md (109)", "shape": "a free-standing (100) film", "atoms_in_the_bare_cut's_repeat": "Ta8As8", "nominal_thickness_nm_at_r²SCAN's_lattice": 0.69, "series": ["The (100) films of TaAs (TaAs type)", "Conductors' bare films of about 0.7 nm in thickness"], "about": "The ballistic conductance counts the channels that are open along the current, with the atoms at rest. It's the most that this perfect periodic structure could pass, with ideal contacts, and isn't a resistivity: a real line conducts far less once it's longer than a mean free path, and roughness can scatter its surface's states most.", "method": "Plane-wave PAW DFT in VASP, in r²SCAN, PBEsol, RPBE and PBEsol+SOC, at 450 eV, with the datasets As and Ta_pv, about 15 Å of vacuum and no dipole correction. The structure is r²SCAN's, and in PBEsol and RPBE it's scaled evenly to that method's own bulk volume, without being relaxed again. PBEsol+SOC adds spin–orbit coupling to PBEsol's converged potential, without further self-consistency. The self-consistent run, which gives the work function, has a Gaussian smearing of 0.06 eV, and k-points that span 60 Å or more. In its fixed potential we took the bands and their slopes at 85 k-points in r²SCAN. Our own script then continued each level linearly across its cell of that mesh, found the chemical potential at 300 K, and averaged the number of open channels over the electrons' energies. The bulk's values are calculated likewise, along the same direction, with our tests' finer mesh and shorter step, which may still leave them a few per cent too high. The nominal thickness is that of a layer that holds the conductor's atoms at the bulk's mean volume for an atom. The excess energy is at 0 K, over as much of the bulk crystal as its atoms make. 1 fΩ m² is 10⁻¹⁵ Ω m², and one quantum is 77.5 µS.", "structure_found_by": "It's a flat cut through the crystal. It keeps r²SCAN's bulk lattice along its plane, in the shortest repeat. PBEsol relaxed all its atoms, both as cut and from a shaken start with no symmetry. The shaken one ended no lower, to within 6 meV, so r²SCAN then relaxed the other. Longer repeats and other packings weren't searched, so it needn't be the lowest form, and a real film might reconstruct or break up. r²SCAN's relaxation has 0.1 eV of smearing, and k-points that span 40 Å or more. With those it also tried a start with parallel moments and one with mixed signs. No moment of 0.1 μB stayed that lowers the cell by 3 meV, so the final runs start with no spin.", "tests": "Our sums gave free electrons' exact conductance within 1% in one, two and three dimensions, but they can miscount at a node or a small gap, usually upwards, unless the mesh there is very fine. Several metals' bulk conductances are within about 1% of those that a second code, our DFT code, gave by another method, and CoSi's and CuAl2's within 3%. A finer mesh moved most tested bulks' by at most about 1%. In seven films, of Cu, Ru, Mo, NiAl, MoP, CoSi and NbAs, a cutoff of 600 eV, 5 Å more vacuum, denser k-points or a finer mesh for the bands moved r²SCAN's conductance by at most 1.1%, its excess energy by 0.4% and its work function by 0.03 eV (0.7%). ", "lab_check": "The conductance hasn't been checked against measurements. The work functions missed our check, on 24 clean faces of ten elements, in films of 1.5 nm or more, against Derry, Kern and Worth's recommended values (as arXiv:1902.07811 quotes them). On average r²SCAN's were 0.28 eV (5.9%) off, PBEsol's 0.20 eV (4.2%) and RPBE's 0.41 eV (8.7%), mostly too low, where our mark was 5%. Their changes between faces were 38 to 43% off, against a mark of 35%, though about 89% had the right sign.", "doubts": ["Some of these results are doubtful; see the notes after them."], "results": {"r²SCAN": {"ballistic_conductance_along": {"[010]": {"in_quanta_of_2e2_over_h_per_nm_of_width": 0.915, "per_area_of_the_cross_section_per_fOhm_m2": 0.103, "the_bulk's_per_fOhm_m2": 0.0381, "over_the_bulk's": 2.7, "quanta_with_the_chemical_potential_shifted_by_eV": {"-0.2": 4.67, "-0.1": 2.77, "+0.1": 1.69, "+0.2": 2.99}, "conductivity_over_the_bulk's_if_all_states_had_one_lifetime": 1.1}, "[001]": {"in_quanta_of_2e2_over_h_per_nm_of_width": 0.585, "per_area_of_the_cross_section_per_fOhm_m2": 0.0658, "the_bulk's_per_fOhm_m2": 0.0186, "over_the_bulk's": 3.55, "quanta_with_the_chemical_potential_shifted_by_eV": {"-0.2": 2.4, "-0.1": 1.36, "+0.1": 1.5, "+0.2": 2.45}, "conductivity_over_the_bulk's_if_all_states_had_one_lifetime": 1.94}}, "density_of_states_at_the_chemical_potential_per_eV_and_atom_of_the_conductor": 0.186, "the_bulk's_density_of_states": 0.0314, "work_function_eV": 4.86, "excess_energy_eV_per_atom": 0.737, "excess_energy_per_nominal_surface_J_m2": 2.34}, "PBEsol": {"lengths_scaled_by": 0.994, "ballistic_conductance_along": {"[010]": {"in_quanta_of_2e2_over_h_per_nm_of_width": 2.17, "per_area_of_the_cross_section_per_fOhm_m2": 0.245, "the_bulk's_per_fOhm_m2": 0.0376, "over_the_bulk's": 6.52, "quanta_with_the_chemical_potential_shifted_by_eV": {"-0.2": 4.78, "-0.1": 3.68, "+0.1": 2.29, "+0.2": 3.91}, "conductivity_over_the_bulk's_if_all_states_had_one_lifetime": 3.09}, "[001]": {"in_quanta_of_2e2_over_h_per_nm_of_width": 1.15, "per_area_of_the_cross_section_per_fOhm_m2": 0.131, "the_bulk's_per_fOhm_m2": 0.0192, "over_the_bulk's": 6.8, "quanta_with_the_chemical_potential_shifted_by_eV": {"-0.2": 2.09, "-0.1": 1.52, "+0.1": 1.95, "+0.2": 2.99}, "conductivity_over_the_bulk's_if_all_states_had_one_lifetime": 4.3}}, "density_of_states_at_the_chemical_potential_per_eV_and_atom_of_the_conductor": 0.372, "the_bulk's_density_of_states": 0.0321, "work_function_eV": 4.8, "excess_energy_eV_per_atom": 0.775, "excess_energy_per_nominal_surface_J_m2": 2.49}, "RPBE": {"lengths_scaled_by": 1.0099, "ballistic_conductance_along": {"[010]": {"in_quanta_of_2e2_over_h_per_nm_of_width": 1.56, "per_area_of_the_cross_section_per_fOhm_m2": 0.174, "the_bulk's_per_fOhm_m2": 0.0378, "over_the_bulk's": 4.61, "quanta_with_the_chemical_potential_shifted_by_eV": {"-0.2": 4.63, "-0.1": 3.41, "+0.1": 2.01, "+0.2": 3.57}, "conductivity_over_the_bulk's_if_all_states_had_one_lifetime": 2.06}, "[001]": {"in_quanta_of_2e2_over_h_per_nm_of_width": 0.875, "per_area_of_the_cross_section_per_fOhm_m2": 0.0974, "the_bulk's_per_fOhm_m2": 0.0192, "over_the_bulk's": 5.08, "quanta_with_the_chemical_potential_shifted_by_eV": {"-0.2": 2.28, "-0.1": 1.5, "+0.1": 1.79, "+0.2": 2.79}, "conductivity_over_the_bulk's_if_all_states_had_one_lifetime": 2.98}}, "density_of_states_at_the_chemical_potential_per_eV_and_atom_of_the_conductor": 0.312, "the_bulk's_density_of_states": 0.0355, "work_function_eV": 4.62, "excess_energy_eV_per_atom": 0.633, "excess_energy_per_nominal_surface_J_m2": 1.97}, "PBEsol+SOC": {"lengths_scaled_by": 0.994, "ballistic_conductance_along": {"[010]": {"in_quanta_of_2e2_over_h_per_nm_of_width": 1.73, "per_area_of_the_cross_section_per_fOhm_m2": 0.196, "the_bulk's_per_fOhm_m2": 0.0291, "over_the_bulk's": 6.73, "quanta_with_the_chemical_potential_shifted_by_eV": {"-0.2": 3.89, "-0.1": 3.22, "+0.1": 1.82, "+0.2": 3.05}, "conductivity_over_the_bulk's_if_all_states_had_one_lifetime": 3.65}, "[001]": {"in_quanta_of_2e2_over_h_per_nm_of_width": 0.95, "per_area_of_the_cross_section_per_fOhm_m2": 0.107, "the_bulk's_per_fOhm_m2": 0.0182, "over_the_bulk's": 5.9, "quanta_with_the_chemical_potential_shifted_by_eV": {"-0.2": 1.77, "-0.1": 1.2, "+0.1": 1.6, "+0.2": 2.34}, "conductivity_over_the_bulk's_if_all_states_had_one_lifetime": 4.35}}, "density_of_states_at_the_chemical_potential_per_eV_and_atom_of_the_conductor": 0.387, "the_bulk's_density_of_states": 0.038}}, "agreement_on_the_conductance_per_area": {"[010]": {"range_across_methods_as_percent_of_their_mean": 79, "it_is": "above the bulk's in every method"}, "[001]": {"range_across_methods_as_percent_of_their_mean": 65, "it_is": "above the bulk's in every method"}}, "inside_the_film": {"about": "In r²SCAN. The shares of the conductance along [010] weigh each state by its projections on the atoms' spheres, which favour d orbitals.", "layers": 4, "spacings_of_the_top_layers_in_the_bulk_and_here_A": [[1.722, 1.645], [1.722, 1.827], [1.722, 1.645]], "percent_of_the_conductance_by_layer_from_the_top": [["Ta2As2", 30.1], ["Ta2As2", 19.9], ["Ta2As2", 19.9], ["Ta2As2", 30.1]]}, "structure_in_r²SCAN": {"repeat_A": [[3.4446, 0.0, 0.0], [0.0, 11.7187, 0.0]], "currents'_directions": {"[010]": [1.0, 0.0, 0.0], "[001]": [0.0, -1.0, 0.0]}, "atoms_A": [["As", 0.0, 9.901, 7.313], ["As", 1.722, 1.208, 7.388], ["Ta", 0.0, 3.127, 7.772], ["Ta", 1.722, 5.404, 7.692], ["As", 1.722, 3.858, 9.59], ["As", 0.0, 6.735, 9.157], ["Ta", 1.722, 8.783, 8.949], ["Ta", 0.0, 0.077, 9.05], ["As", 0.0, 9.717, 10.61], ["As", 1.722, 0.875, 11.043], ["Ta", 0.0, 2.924, 11.251], ["Ta", 1.722, 5.937, 11.15], ["As", 1.722, 4.042, 12.887], ["As", 0.0, 7.067, 12.812], ["Ta", 1.722, 8.987, 12.428], ["Ta", 0.0, -0.455, 12.508]]}, "notes_on_the_results": {"doubts": ["In r²SCAN, PBEsol, RPBE and PBEsol+SOC the conductance changes by over half within 0.1 eV of the chemical potential, so a small error in the levels would move it much."]}, "run_times": ["r²SCAN relaxation of a bulk crystal, in VASP, 2 runs (4 atoms): 40 to 210 s each on 16 vCPUs (AMD EPYC, Intel Xeon).", "r²SCAN bands of a bulk crystal, in VASP (4 atoms): 4,502 s on 32 vCPUs (Intel Xeon).", "PBEsol relaxation of a bulk crystal, in VASP, 2 runs (4 atoms): 20 to 116 s each on 16 vCPUs (AMD EPYC).", "PBEsol bands of a bulk crystal, in VASP (4 atoms): 2,964 s on 32 vCPUs (AMD EPYC).", "RPBE relaxation of a bulk crystal, in VASP, 2 runs (4 atoms): 23 to 119 s each on 16 vCPUs (AMD EPYC).", "RPBE bands of a bulk crystal, in VASP (4 atoms): 3,345 s on 32 vCPUs (AMD EPYC).", "PBEsol bands with spin–orbit coupling of a bulk crystal, in VASP (4 atoms): 20,873 s on 32 vCPUs (Intel Xeon).", "PBEsol relaxation of a film, in VASP, 2 runs (16 atoms): 560 to 1,065 s each on 32 vCPUs (Intel Xeon).", "r²SCAN relaxation of a film, in VASP (16 atoms): 1,852 s on 32 vCPUs (Intel Xeon).", "r²SCAN single point of a film, in VASP, 2 runs (16 atoms): 430 to 799 s each on 32 vCPUs (AMD EPYC, Intel Xeon).", "r²SCAN bands of a film, in VASP (16 atoms): 1,324 s on 32 vCPUs (AMD EPYC).", "r²SCAN single point of a bulk crystal, in VASP (4 atoms): 259 s on 16 vCPUs (Intel Xeon).", "PBEsol bands of a film, in VASP (16 atoms): 562 s on 32 vCPUs (AMD EPYC).", "PBEsol single point of a bulk crystal, in VASP (4 atoms): 90 s on 16 vCPUs (Intel Xeon).", "RPBE bands of a film, in VASP (16 atoms): 594 s on 32 vCPUs (AMD EPYC).", "RPBE single point of a bulk crystal, in VASP (4 atoms): 109 s on 16 vCPUs (AMD EPYC).", "PBEsol bands with spin–orbit coupling of a film, in VASP (16 atoms): 3,214 s on 32 vCPUs (AMD EPYC)."]}